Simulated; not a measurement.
{"material": "amorphous Si₀.₉Ta₀.₁O₁.₇₆N₀.₂ on 4H-SiC", "family": "amorphous insulators on GaN and silicon carbide", "design": {"channel": "4H-SiC", "host": "Si", "guest": "Ta", "share": 0.1, "nitrogen": 0.1}, "what": "band alignment of amorphous Si₀.₉Ta₀.₁O₁.₇₆N₀.₂ on 4H-SiC(0001)", "method": "The line-up is the mean of 10 stacks in r²SCAN, and the insulator's edges are the median of 6 vibrating cells in dielectric-dependent PBE0. All were quenched with the learned potential PET-MAD. The channel's edges are HSE06's, with spin–orbit coupling. The code is our DFT code, but for the channel's lattice and spin–orbit shift and the permittivity, which are VASP's. The interfaces are abrupt, with no interlayer. A stack has a gap if r²SCAN gives it over 0.3 eV at its one k-point. The others are averaged in, and the barriers are unsound if they are the majority. The optical permittivity is from r²SCAN in VASP.", "check_against_measurements": {"summary": "Barriers for holes were compared with 18 photoemission values from three groups, mostly of simple oxides on GaN. A change of insulator within one group's values was 0.63 eV off, against 1.03 eV for predicting no change, but among the metal oxides alone it was hardly better than predicting no change. Barriers for electrons failed the same check (1.6 eV off, no better than no change), and oxynitrides, the interface's own dipole and the other properties are unchecked.", "properties": {"barrier for holes": {"bar": "missed, with an error in a change of 0.63 eV, where 0.5 was allowed and predicting no change gives 1.03", "least_change_taken_as_resolved": "0.65 eV"}}, "failed": {"barrier for electrons": "an error in a change of 1.63 eV, against a bar of 0.50 and 1.60 for predicting no change"}}, "known_limit": "Against 12 measured cases on GaN and SiC, ten of this method's conduction edges were within about 0.8 eV, as often high as low. MgO's was about 3 eV too low, and that of an oxide of Al and Ti 1.5 eV too high. So a change in the barrier for electrons between insulators was no better than predicting none.", "caveats": ["By our own rule, a cell is partly crystallised if its cations' strongest Bragg peak is over half a perfect crystal's. Glassy ones have 0.15 to 0.4 of it, and some lie between.", "The hybrid's gaps of these glasses can miss those of real films by about 2 eV either way. Silica's is 9.9 eV against a measured 8.9 (Afanas'ev and Stesmans, 2000), and MgO's barriers on GaN are 2.3 eV for holes and 0.1 for electrons, against a measured 1.2 and 2.8 (Supardan and colleagues, 2019)."], "against_photoemission": "This very pair wasn't compared. In the check's SiO₂ on 4H-SiC, the insulator's conduction edge over the channel's valence edge is 0.13 eV above one group's measured value, and the barrier for holes is 0.88 eV above one group's measured value. Nitrogen moves the valence edge, and this design may miss by another amount.", "percent_of_stacks_with_a_gap": 80.0, "channel_gap_ev": 3.137, "values": {"electron_barrier_ev": 2.54, "hole_barrier_ev": 2.338, "insulator_gap_ev": 8.015, "density_g_cm3": 2.777, "optical_permittivity": 2.372}, "standard_errors_of_sampling": {"electron_barrier_ev": 0.265, "hole_barrier_ev": 0.277, "insulator_gap_ev": 0.109, "density_g_cm3": 0.037, "optical_permittivity": 0.021}, "partly_crystallised_but_counted_with_the_rest": {"stacks": "0 of 10", "cells_of_the_glass": "0 of 6"}, "definitions": "The barrier for holes is the channel's valence edge less the insulator's, and that for electrons is the insulator's conduction edge less the channel's. By our own rule, the glass's valence edge passes over one filled level for every 20 anions, which in oxides usually puts it 0.2 to 0.7 eV under the highest, and with nitrogen can put it further. Its conduction edge passes over up to as many empty levels that are spread over fewer than ten atoms.", "run_times": ["r²SCAN and HSE06 on the channel's crystal in our DFT code (8 atoms): 8 s on 16 vCPUs (Intel Xeon).", "melt, quench and vibrations of the glass with PET-MAD, 6 runs (115 atoms): 2,370 to 4,252 s each on 4 vCPUs (AMD EPYC).", "r²SCAN relaxation of the glass in our DFT code, 6 runs (115 atoms): 132 to 365 s each on 16 vCPUs (AMD EPYC, Intel Xeon).", "levels of the glass in our DFT code, once with HSE06 and twice with dielectric-dependent PBE0, 6 runs (115 atoms): 312 to 806 s each on 16 vCPUs (AMD EPYC, Intel Xeon).", "melt and quench of the insulator on the channel with PET-MAD, 10 runs (289 atoms): 1,207 to 1,641 s each on 16 vCPUs (AMD EPYC, Intel Xeon).", "r²SCAN relaxation of the stack in our DFT code, 10 runs (385 atoms): 187 to 499 s each on 16 vCPUs (AMD EPYC, Intel Xeon)."]}